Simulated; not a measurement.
{"formula": "Cs3Nb2AsSe11", "space_group": "Cc", "property": "the band gap in LAK, TASK, mTASK or HLE17, semilocal stand-ins for a hybrid", "method": {"name": "a meta-GGA made for gaps, starting from the crystal as relaxed in r²SCAN+rVV10", "program": "VASP 6.6.1", "settings": {"functional": "TASK"}, "run_in": "TASK", "in_general": "Each meta-GGA is self-consistent on the ground state's structure and magnetic order, without spin–orbit coupling. Against measured gaps, our mean signed errors for s–p semiconductors and for insulators over 4.5 eV were: TASK +0.1 and −0.5 eV, mTASK +0.4 and +0.5, LAK −0.2 and −2.4, HLE17 −0.3 and −1.7, and r²SCAN −0.6 and −2.5. All were low for oxides with empty d shells, and TASK averaged −0.7 in oxides and fluorides. VASP gives the levels, and our own scripts find the band edges. Any check in GPAW calls Libxc through a wrapper of our own for LAK and HLE17, and makes some of its PAW files afresh."}, "values": {"band_gap_in_TASK_in_eV": 1.76, "excess_of_the_least_direct_gap_over_the_band_gap_in_TASK_in_eV": 0.07}, "structure": {"cell": {"a": 15.275, "b": 13.748, "c": 10.223, "beta": 98.51}, "sites": [["Cs", "4a", 0, 0.0682, 0], ["Cs", "4a", 0.1064, 0.4217, 0.7595], ["Cs", "4a", 0.2501, 0.0761, 0.6695], ["Nb", "4a", 0.1967, 0.2325, 0.2742], ["Nb", "4a", 0.3784, 0.2998, 0.0877], ["As", "4a", 0.4628, 0.1658, 0.8279], ["Se", "4a", 0.0268, 0.1659, 0.6712], ["Se", "4a", 0.0874, 0.31, 0.0856], ["Se", "4a", 0.1132, 0.3379, 0.4324], ["Se", "4a", 0.1305, 0.0868, 0.3299], ["Se", "4a", 0.2024, 0.2122, 0.0195], ["Se", "4a", 0.2929, 0.4608, 0.029], ["Se", "4a", 0.3005, 0.4055, 0.2478], ["Se", "4a", 0.3229, 0.2586, 0.4736], ["Se", "4a", 0.3638, 0.1716, 0.2918], ["Se", "4a", 0.3907, 0.1115, 0.013], ["Se", "4a", 0.3954, 0.3221, 0.8352]], "relaxed_in": "r²SCAN+rVV10", "starting_structure": "a measured one from the Crystallography Open Database"}, "notes_on_the_results": {"notes": ["Band gap in TASK, by VASP, on the structure that r²SCAN+rVV10 gave: 1.76 eV, indirect, from Γ to a point near k = (0.84, 0, −0.52). The least direct gap is 1.83 eV, at a point near k = (0.23, 0, 0.28). Here k is in the reciprocal axes of the conventional cell.", "Band gap in r²SCAN+rVV10 itself, by our DFT code in the ground state: 1.41 eV, indirect, from Γ to a point near k = (0.89, 0, −0.56)."]}, "run_times": {"this_calculation": ["VASP, TASK ground state and band-edge search (34 atoms, 12 k-points): 42 min on 16 vCPUs (AMD EPYC)."]}}